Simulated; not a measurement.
{"formula": "Sr3Ta4O12", "space_group": "Im-3", "property": "phonon-limited electrical resistivity", "method": {"name": "Harmonic phonons and their coupling to the electrons by linear response in PBEsol, with spin–orbit coupling, and then the Boltzmann equation, whose result our own script scales to the converged plasma energy", "program": "dft", "known_error": "In our tests on 16 heavy metals it gave 0.6 to 1.3 times the measured resistivities, and typically 0.85 times."}, "notes": ["The mesh of phonons stands for a supercell 14 Å wide. The electrons' smearing of 0.4 eV, with which the phonons were calculated, can hide a weak charge-density wave. For the sums over the Fermi surface, the phonons and their coupling were interpolated onto a much denser mesh.", "The wire is a square one along an edge of the cubic cell, whose walls scatter every electron diffusely. Wires in other directions may differ: in our two tests on cubic metals, they gave up to 7% more in NiAl, and about twice as much in ReO₃.", "In our tests on 19 superconductors, which were without spin–orbit coupling, λ in PBEsol missed the value inferred from experiment by a factor of 1.4 on average.", "It's in PBEsol since we don't run r²SCAN's linear response with spin–orbit coupling."], "caution": "Some of these results are doubtful; see the notes after them.", "values": {"resistivity_300K_microohm_cm": 15, "resistivity_rise_300K_percent_per_K": 0.48, "resistivity_77K_microohm_cm": 1.2, "resistivity_of_8nm_wire_along_best_of_three_axes_300K_microohm_cm": 32, "current_weighted_mean_free_path_300K_nm": 15, "drude_lifetime_300K_fs": 23, "electronic_thermal_conductivity_by_wiedemann_franz_300K_W_per_m_K": 48, "plasma_energy_eV": 3.7, "root_mean_square_fermi_speed_1e6_m_per_s": 0.63, "states_of_both_spins_at_fermi_level_per_eV_per_atom": 0.18, "electron_phonon_coupling_lambda": 0.21, "transport_electron_phonon_coupling": 0.24, "phonon_energy_below_which_half_of_the_transport_coupling_lies_meV": 40, "phonon_energy_below_which_half_of_the_resistivity_at_77K_lies_meV": 17}, "structure": {"cell": {"a": 7.988}, "sites": [["Sr", "6b", 0, 0.5, 0.5], ["Ta", "8c", 0.25, 0.25, 0.25], ["O", "24g", 0, 0.2496, 0.2619]], "relaxed_in": "r²SCAN", "starting_structure": "a calculated one from the Alexandria database"}, "ground_state": {"method": "r²SCAN", "program": "dft", "energy_above_hull_meV_per_atom": 26, "magnetic_order": "none"}, "notes_on_the_results": {"notes": ["The values aren't for the structure given, but for the one to which it relaxes again in PBEsol without spin–orbit coupling, where its volume is 0.9% smaller.", "In μΩ cm, the resistivity is 1207 times the transport coupling, λ_tr, over the square of the plasma energy in eV, times 0.77 for how fully 300 K excites the phonons, and times 0.96 for the rest: the current favours the states that scatter least, and the bands change within kT of the Fermi level. The rise with temperature and the value at 77 K are by Ziman's formula, which at 77 K lay 10 to 80% above the full Boltzmann equation in our tests.", "The mean free path isn't scaled to the converged plasma energy, and its convergence with the mesh for the Fermi surface wasn't checked. With an eighth of the points on the mesh for the Fermi surface, the resistivity comes out within 1%, and the wire's differs by 1%. The full mesh's density of states is within 3% of the converged one. The phonons' own mesh wasn't refined."]}, "run_times": {"this_property": ["PBEsol single point (19 atoms, 32 k-points): 10 s on 4 vCPUs (AMD EPYC 7R32).", "PBEsol relaxation, 2 runs (19 atoms): 14 s (7×7×7 k-mesh, 2 steps) and 21 s (6×6×6 k-mesh, 9 steps) on 4 vCPUs (Intel Xeon 6975P-C).", "PBEsol+SOC DFPT electron–phonon coupling with its ground state, Boltzmann resistivity and Eliashberg equations (19 atoms, 4×4×4 k-mesh, 2×2×2 q-mesh, 12×12×12 fine k- and q-mesh): 68 min on 60 vCPUs (AMD EPYC).", "Together these used 68 vCPU-hours."]}}